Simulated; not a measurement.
{"material": "amorphous Si₈₉Zr₁₁ oxynitride with 40% N", "nominal_atomic_percent": {"N": 25.0, "O": 37.5, "Si": 33.38, "Zr": 4.13}, "how_its_cells_were_made": "The learned potential PET-MAD-S 1.6 cooled 6 melts of about 97 atoms (starting temperature 3800 to 4300 K) at 84 to 94 K/ps, with its pressure corrected to DFT's, to 45% of their starting temperature, and then to 300 K in a few ps. VASP, in r²SCAN+rVV10 without spin, then relaxed each glass's atoms and volume at 0 K. Springs kept the hot anions from pairing. So fast a quench leaves more disorder than a real glass has, and the composition may really crystallise or unmix.", "cell": "Number 2 of 6. One cell's values scatter about the glass's.", "atoms_in_the_cell": {"N": 24, "O": 36, "Si": 32, "Zr": 4}, "structure": {"method": "A learned potential's quench, last relaxed in r²SCAN+rVV10 by our DFT code.", "cubic_cell_side_angstrom": 10.758, "positions_angstrom": {"N": [[0.48, 9.32, 10.61], [2.98, 9.89, 1.39], [5.08, 8.41, 8.59], [7.48, 0.25, 2.89], [9.51, 10.34, 8.33], [10.74, 3.78, 8.06], [1.44, 3.54, 5.43], [6.6, 10.74, 9.14], [4.94, 10.48, 3.44], [4.16, 7.8, 3.1], [9.49, 9.26, 2.4], [7.25, 5.87, 10.01], [4.05, 6.37, 10.19], [7.44, 9.69, 6.65], [3.98, 0.64, 8.8], [9.82, 6.42, 8.76], [6.95, 8.17, 2.99], [5.9, 2.63, 2.35], [1.38, 5.1, 10.1], [8.74, 8.06, 0.39], [2.32, 9.0, 4.14], [6.17, 1.45, 5.05], [0.8, 5.96, 6.33], [3.99, 10.1, 6.02]], "O": [[2.25, 2.27, 7.32], [5.87, 6.42, 1.4], [10.01, 1.17, 2.63], [7.62, 3.06, 0.23], [7.87, 5.26, 4.37], [10.44, 4.98, 3.98], [2.83, 4.58, 1.18], [9.58, 4.41, 10.49], [5.48, 5.76, 3.89], [6.35, 6.79, 6.09], [2.66, 2.73, 9.88], [9.01, 6.41, 2.38], [5.4, 4.21, 0.08], [3.68, 1.87, 4.91], [0.73, 2.8, 0.88], [1.54, 0.62, 5.34], [7.8, 8.28, 8.75], [1.13, 9.25, 6.59], [9.47, 7.66, 6.19], [9.5, 10.66, 4.8], [2.42, 7.23, 8.2], [2.76, 4.8, 7.45], [8.35, 2.6, 6.35], [1.95, 7.29, 0.93], [5.89, 9.6, 1.07], [6.17, 4.1, 5.9], [5.45, 1.75, 10.46], [5.95, 2.26, 7.64], [9.05, 5.11, 6.55], [2.05, 6.02, 3.91], [1.14, 0.75, 9.12], [8.88, 3.74, 2.43], [8.08, 3.69, 8.55], [2.99, 8.87, 9.88], [9.58, 0.29, 0.1], [3.37, 7.01, 5.81]], "Si": [[8.44, 7.88, 2.12], [5.62, 7.0, 2.87], [9.96, 6.39, 6.99], [9.1, 3.69, 7.3], [8.0, 4.33, 10.01], [2.57, 1.48, 8.85], [6.48, 5.5, 5.15], [2.02, 8.89, 0.47], [8.42, 7.17, 9.7], [2.23, 2.03, 5.55], [7.79, 9.89, 8.31], [3.72, 7.62, 9.07], [5.58, 1.29, 8.86], [2.38, 6.31, 6.92], [1.02, 5.11, 4.79], [6.68, 2.6, 6.22], [6.34, 9.76, 2.61], [2.58, 5.95, 0.27], [9.0, 5.08, 3.29], [4.68, 0.53, 5.03], [9.15, 10.72, 3.26], [1.89, 3.66, 0.19], [1.47, 3.83, 7.16], [6.37, 1.47, 3.35], [2.27, 9.88, 5.63], [9.77, 9.41, 0.72], [10.64, 10.59, 9.54], [6.0, 2.86, 0.74], [2.94, 7.37, 4.23], [10.64, 5.03, 9.37], [3.52, 9.44, 2.89], [5.62, 5.79, 10.71]], "Zr": [[4.84, 9.93, 10.19], [9.6, 2.4, 1.21], [9.82, 9.58, 6.37], [5.74, 8.64, 6.66]]}}, "density": {"method": "The volume that VASP's r²SCAN+rVV10 gave after the learned potential's quench.", "known_error": "It was 4% from the measured density (root mean square) in 45 oxide glasses and dense films.", "g_per_cm3": 2.9}, "thermal_conductivity": {"method": "Calculated by the harmonic theory of Allen and Feldman, in r²SCAN+rVV10 without spin, by our plane-wave PAW DFT code. That relaxed the cell's atoms again at its volume, to 0.003 eV/Å, and found its force constants by perturbation theory, at 500 eV and Γ. They were interpolated to 4×4×4 wavevectors, with the long-ranged forces of the Born charges. A mode's diffusivity sums its couplings to the others by the heat flux, and we gave that sum's delta function a Gaussian's standard deviation of 1.7 meV, which is four spacings of the lower half of the modes. The modes have Bose–Einstein statistics, and the structure is frozen at every temperature. Anharmonicity, the long free paths of sound waves, any electrons' heat and a film's interfaces are left out.", "known_error": "It usually reads low, and it failed its check on films. For about 55 bulk oxide glasses at room temperature, it gave a median 0.8 of the measured value, and 0.65 to 1.1 for eight in ten. About a quarter of those were measured as diffusivities, which we multiplied by our own heat capacities. For 19 oxide and nitride films the median was 0.8 too, but that range was 0.5 to 1.6, and it predicted the changes between one laboratory's films no better than assuming none. In–Zn and In–Ga–Zn oxides read 0.45 to 0.75, and no oxide of Hf or Zr could be checked. Other temperatures are nearly unchecked, and the cold values can be much lower still, as Si₃N₄'s was at 100 K.", "at_300_k_w_per_m_k": 0.944, "along_x_y_and_z_at_300_k_w_per_m_k": [0.942, 1.04, 0.847], "by_temperature_w_per_m_k": {"100 K": 0.429, "150 K": 0.62, "200 K": 0.76, "250 K": 0.864, "300 K": 0.944, "400 K": 1.05, "500 K": 1.12, "600 K": 1.17}}, "dielectric_response": {"method": "Perturbation theory in r²SCAN+rVV10 by our DFT code, on a shifted 2×2×2 mesh, with the ions' part from the harmonic modes at Γ. One soft mode can dominate that part in a cell.", "known_error": "These weren't themselves checked against measurements. In 356 oxide cells both constants were a median 2% above those of a method in VASP, whose static constant erred by about 25% against measured oxides. That one was 1.6 to 1.8 times too high for five of nine films with much La or Zr, and only 0.4 to 0.6 of the four highest measured constants, those of Nb₂O₅, SrTa₂O₆, LaLuO₃ and a bismuth borate.", "electronic_dielectric_constant": 3.14, "static_dielectric_constant": 7.81, "mean_born_charges_e": {"N": -2.21, "O": -1.92, "Si": 3.26, "Zr": 4.46}}, "run_times": ["r²SCAN+rVV10 relaxation, perturbation theory with a field and Allen–Feldman sums in our DFT code (96 atoms): 347 s on 16 vCPUs (AMD EPYC)."]}